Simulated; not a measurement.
{"step": "NH3* + F* → NH2* + HF*", "covered_by": "N*, 6 in the cell, or 5.9 a nm²", "face": "Ru(0001)", "about": "Part of a network of reactions for the thermal atomic layer deposition of Ru on itself. The slab was cut from the crystal at rev-vdW-DF2's lattice (a = 2.711, c = 4.276 Å), and is 6.4 Å thick, with its lowest 50% of atoms held. In rev-vdW-DF2's tests of this slab with Cl, CO and an adatom, a finer k-mesh than the energies' moved an energy of adsorption by up to 0.01 eV (0.5%), a wider cell (where the site was the same) by 0.01 eV (0.6%), and more held layers by 0.07 eV (3.3%), where the percentages are of those energies' mean size.", "method": "Plane-wave PAW DFT in our DFT code. rev-vdW-DF2 made the structures and vibrations, from starts that learned potentials proposed, and r²SCAN+rVV10, optB88-vdW and RPBE are single points on those structures. optB88-vdW is close kin to rev-vdW-DF2, so their agreement shows little. RPBE has no dispersion, so it binds large fragments too weakly, to the slab and to each other. A star marks what is adsorbed. Energies are electronic, with no zero-point energy unless they say so. PET-MAD ran with D3 dispersion. The slab is Ru64, with its lowest 32 atoms held, in a cell of 1.02 nm² by 22.5 Å, with a dipole correction. Its k-mesh is 2×2 shifted for structures and 3×3 shifted for energies, which are extrapolated from a Gaussian smearing of 0.2 eV. Each energy had a search for lower electronic states. rev-vdW-DF2's also tested for a magnet, and the other methods have spin only where it found one. In a bond or a structure the slab's atoms are marked (s) and the layer's (l), and z is from the slab's highest atom under the layer alone. Atoms count as bonded within 1.22 times the sum of their covalent radii plus 0.1 Å, and hollows of different stacking aren't told apart. Wavenumbers are with the slab held still, so by the reduced mass the stretch of a bond to one of its atoms is too low, by up to about half where that atom is much the lighter. The layer is held still too, so the stretch of a heavy atom's bond to one of its light atoms can be several times too low. The layer's copies are spectators, and whatever the equation names is added to them. Every structure has that same count, which stay whole on the slab but are arranged anew, and its energy is taken against the layer alone, as its own search arranged it, which needn't be the lowest way. What is added can squeeze the spectators into the rest of a small cell, which can cost more than on a wide face at this coverage. Only a metal atom that is added, bare or in a complex, may bond to spectators, and not if one of its ligands is their like. Any other bond to one counts as another species, and so as another step. Whether such a layer would form, or last at a process's temperature, isn't tested here. Each reactant and product is at its lowest found, in a cell of its own with the whole layer.", "the_layer_alone_in_rev-vdW-DF2": {"copies_by_their_bonds": {"N to 3 Ru": 6}}, "search": "The learned potential PET-MAD began 18 scans and 40 guesses with the bonds half made, tried tops in 80 further arrangements of the spectators, and refined the lowest. DFT tried 3 of its lowest paths, and a lower one may exist. Moves between sites, of the spectators too, are taken to be faster than the step.", "known_errors": ["Against 15 barriers of small molecules on Ru, Rh, Ir and NiAl, derived from measurements (three are those of functionals that match molecular beams, one of them RPBE), the mean absolute error was 0.41 eV (46% of the mean size) in rev-vdW-DF2, 0.50 (55%) in r²SCAN+rVV10, 0.35 (39%) in optB88-vdW and 0.16 (18%) in RPBE. On average rev-vdW-DF2 put the 7 from the gas 0.56 eV (77%) too low, the 5 splittings on the surface 0.29 eV (31%) too low and the 3 recombinations 0.28 eV (22%) too high. In rev-vdW-DF2, 29 differences between them of over 0.2 eV (0.87 on average) were 58% off, and 86% had the right sign. So rev-vdW-DF2 missed our pass mark (0.2 eV and 25%, with differences under 50% off and 85% right in sign). RPBE met it. Trends between faces are barely tested. No measured case had a halogen, a precursor or a large ligand, or was on Mo or a silicide.", "That check is of clean faces. Among spectators only two values were checked, water's binding among O on Ru and CO's barrier to burning among O on Rh (with 0.44 of a layer, against the measured 0.5), and the mean absolute error was 0.18 eV (20% of the mean size) in rev-vdW-DF2, 0.33 (37%) in r²SCAN+rVV10, 0.18 (21%) in optB88-vdW and 0.27 (30%) in RPBE. These are too few for a pass.", "A lower arrangement may exist. A fragment that is no step's reactant has seldom had such a start.", "Of 161 random states and tops on covered faces, a search twice as long from another seed found one lower by over 0.1 eV for 29 (18%), by 1.12 eV at most, and only a higher one for 25. It found one for 1 of the 2 that had none.", "In 14 random cases with no spin in the narrower cells, VASP's r²SCAN+rVV10 gave the saddles' heights over their two ends within 0.008 eV of this program's on average (1.0% of their mean size), and 0.04 eV at worst."], "outcome": "The top is a saddle that was converged on DFT's forces, with a negative curvature along its mode. DFT relaxations from its two sides gave the structures before and after it. Those could stop at 0.05 eV/Å, so either may be a shelf and no true minimum.", "top_above_the_reactants_eV": {"covered": {"rev-vdW-DF2": 1.27, "r²SCAN+rVV10": 1.34, "optB88-vdW": 1.31, "RPBE": 1.25, "range": "0.09 eV, 7% of their mean size (0.07 eV without RPBE)"}, "clean": {"rev-vdW-DF2": 0.82, "r²SCAN+rVV10": 0.87, "optB88-vdW": 0.85, "RPBE": 0.83}}, "top_above_the_products_eV": {"covered": {"rev-vdW-DF2": 0.54, "r²SCAN+rVV10": 0.59, "optB88-vdW": 0.52, "RPBE": 0.51, "range": "0.08 eV, 15% of their mean size (0.07 eV without RPBE)"}, "clean": {"rev-vdW-DF2": 0.21, "r²SCAN+rVV10": 0.16, "optB88-vdW": 0.19, "RPBE": 0.27}}, "reaction_energy_eV": {"covered": {"rev-vdW-DF2": 0.73, "r²SCAN+rVV10": 0.75, "optB88-vdW": 0.79, "RPBE": 0.74, "range": "0.06 eV, 8% of their mean size (0.06 eV without RPBE)", "signs": "agree"}, "clean": {"rev-vdW-DF2": 0.61, "r²SCAN+rVV10": 0.71, "optB88-vdW": 0.66, "RPBE": 0.56}}, "rise_of_the_top_from_the_clean_face_eV": {"rev-vdW-DF2": 0.35, "r²SCAN+rVV10": 0.4, "optB88-vdW": 0.34, "RPBE": 0.38, "range": "0.06 eV, 16% of their mean size (0.06 eV without RPBE)", "signs": "agree"}, "rates": {"about": "By transition-state theory, at kT/h over the highest in free energy of the top and the two sides, with no tunnelling, diffusion or count of equivalent paths. Where two fragments meet, a constant is per site, and is to be multiplied by both coverages. The adsorbate's atoms vibrate harmonically on a rigid slab, with imaginary modes and those under 50 cm⁻¹ raised to that, which understates the entropy of what is loosely bound. They leave out the layer's own vibrations and the entropy of its arrangements.", "°C": [200, 300, 400], "forward": {"rev-vdW-DF2_zero_point_change_to_the_top_eV": -0.11, "rev-vdW-DF2_prefactor_over_the_top_at_300_°C_per_s": "4.9e+12", "log10_rate_constant_per_s": {"rev-vdW-DF2": [0.3, 2.5, 4.0], "r²SCAN+rVV10": [-0.4, 1.9, 3.5], "optB88-vdW": [-0.1, 2.2, 3.8], "RPBE": [0.5, 2.7, 4.2], "range": [0.9, 0.8, 0.7], "range_without_RPBE": [0.7, 0.6, 0.5]}}, "backward": {"rev-vdW-DF2_zero_point_change_to_the_top_eV": -0.04, "rev-vdW-DF2_prefactor_over_the_top_at_300_°C_per_s": "5.1e+12", "log10_rate_constant_per_s": {"rev-vdW-DF2": [7.3, 8.3, 9.0], "r²SCAN+rVV10": [6.8, 7.8, 8.6], "optB88-vdW": [7.6, 8.5, 9.1], "RPBE": [7.7, 8.6, 9.2], "range": [0.9, 0.8, 0.6], "range_without_RPBE": [0.8, 0.7, 0.5]}}}, "in_rev-vdW-DF2": {"apart": {"NH3*": "N to 1 Ru", "F*": "F to 1 Ru", "HF*": "no bond to the slab", "NH2*": "N to 2 Ru"}, "along_the_path": {"before": {"eV_against_the_top_on_the_structures_mesh": -1.18, "parting_N1–H3_Å": 1.04, "forming_H3–F5_Å": 1.72, "bonded": "N to 1 Ru; F to 1 Ru"}, "top": {"eV_against_the_top_on_the_structures_mesh": 0.0, "parting_N1–H3_Å": 1.82, "forming_H3–F5_Å": 0.98, "bonded": "N to 1 Ru"}, "after": {"eV_against_the_top_on_the_structures_mesh": -0.24, "parting_N1–H3_Å": 2.71, "forming_H3–F5_Å": 0.96, "bonded": "N to 2 Ru"}}, "at_the_top": {"bonds_to_the_slab_Å": {"N1–Ru(s)": [2.05]}, "own_bonds_Å": {"N1–H2": 1.02, "N1–H4": 1.02, "H3–F5": 0.98}, "bader_charge_e": -0.38, "bader_charges_e": {"N1": -1.09, "H2": 0.38, "H3": 0.67, "H4": 0.38, "F5": -0.72}, "work_function_eV": {"the_layer_alone": 5.84, "with_it": 5.46}, "wavenumbers_cm-1": "224i 93 124 148 171 456 489 552 688 829 898 1486 2871 3352 3458", "to_the_nearest_spectators_Å": ["H2–N(l) 2.79", "H4–N(l) 3.23", "F5–N(l) 3.38"], "structure_Å": "N1 0.00 0.00 1.81; H2 0.88 -0.20 2.30; H3 -0.90 -1.54 2.17; H4 -0.57 0.66 2.35; F5 -1.40 -2.38 2.26; Ru(s) -0.36 -0.57 -0.13; N(l) 2.47 -2.09 1.00; N(l) -2.90 2.48 1.05; N(l) 0.91 -4.53 1.04"}}, "run_times": ["a search for a fragment's layers with the learned potential PET-MAD (84 atoms): 798 s on 16 vCPUs (AMD EPYC).", "anneals by molecular dynamics, and relaxations with a learned potential, and not DFT (70 atoms): 89 s on one shared H100.", "relaxations with a learned potential, and not DFT (70 atoms): 1 s on one shared H100.", "rev-vdW-DF2 relaxation of a slab in our DFT code, 4 runs (70 atoms): 25 to 33 s each on 16 vCPUs (AMD EPYC).", "rev-vdW-DF2 single point on a slab in our DFT code, with a search for lower electronic states, 3 runs (70 to 75 atoms): 19 to 778 s each on 16 vCPUs (AMD EPYC, Intel Xeon).", "a search for a fragment's poses with the learned potential PET-MAD (68 atoms): 71 s on 16 vCPUs (AMD EPYC).", "a search for a step's saddles with the learned potential PET-MAD, 2 runs (69 to 75 atoms): 1,000 to 1,664 s each on 16 vCPUs (AMD EPYC).", "a search for a fragment's poses among spectators with the learned potential PET-MAD (74 atoms): 74 s on 16 vCPUs (Intel Xeon).", "rev-vdW-DF2 search for a saddle and its ends in our DFT code, with the learned potential PET-MAD choosing the steps (75 atoms): 673 s on 16 vCPUs (AMD EPYC).", "r²SCAN+rVV10 single point on a slab in our DFT code, with a search for lower electronic states, 2 runs (70 to 75 atoms): 133 to 205 s each on 16 vCPUs (AMD EPYC).", "optB88-vdW single point on a slab in our DFT code, with a search for lower electronic states, 2 runs (70 to 75 atoms): 35 to 74 s each on 16 vCPUs (AMD EPYC).", "RPBE single point on a slab in our DFT code, with a search for lower electronic states, 2 runs (70 to 75 atoms): 33 to 111 s each on 16 vCPUs (AMD EPYC, Intel Xeon).", "rev-vdW-DF2 force constants of an adsorbate by finite differences in our DFT code (75 atoms): 1,076 s on 16 vCPUs (Intel Xeon)."]}